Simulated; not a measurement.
{"formula": "Ca3Ag3Ga8", "space_group": "Immm", "property": "Bader charges", "method": {"name": "r²SCAN, with Bader's analysis of the density", "program": "our DFT code", "known_error": "In our tests on over 100 crystals, our DFT code's and VASP's mean charges of an element differed by 0.01 e in the median, and by about 0.3 e at most, in perchlorates, where our DFT code's match a calculation with all the electrons."}, "notes": ["Sites are numbered by element in the order of the structure's list, and are given only where an element's atoms differ by 0.05 e or more.", "A Bader charge is not an oxidation state: in a salt it's usually smaller, and in an alloy it also counts how the atoms share the space.", "Our own script averages the atoms' charges, and gives any maximum of the density on a bond between two like atoms of a non-metal or metalloid to those atoms.", "Electrons between the atoms, as in an electride, count as an atom's unless the density has a maximum there."], "structure": {"cell": {"a": 4.29, "b": 9.872, "c": 12.791}, "sites": [["Ca", "2a", 0, 0, 0], ["Ca", "4i", 0, 0, 0.3043], ["Ag", "2d", 0.5, 0, 0.5], ["Ag", "4h", 0, 0.2004, 0.5], ["Ga", "8l", 0, 0.2771, 0.1407], ["Ga", "8l", 0, 0.37, 0.3371]], "relaxed_in": "r²SCAN", "starting_structure": "a calculated one, made by putting other elements into a structure from the Materials Project or the Crystallography Open Database and relaxing it with the learned potential PET-OMat"}, "values": {"mean_charges_e": {"Ca": 1.37, "Ag": -0.42, "Ga": -0.36}, "charges_of_unlike_sites_e": {"Ga1": -0.25, "Ga2": -0.46}, "mean_basin_volumes_Å3": {"Ca": 13.9, "Ag": 21.2, "Ga": 20.7}}, "ground_state": {"method": "r²SCAN", "program": "our DFT code", "energy_above_hull_meV_per_atom": 0, "magnetic_order": "none"}, "run_times": {"this_property": ["Our DFT code, r²SCAN single point with Bader charges (14 atoms, 324 k-points): 19 s on 16 vCPUs (AMD EPYC)."]}}